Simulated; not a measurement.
{"material": "amorphous SiO₂/largely crystalline HfO₂ with an oxide layer of 50% Al and 50% Ra", "family": "dipole layers between amorphous silica and largely crystalline hafnia", "design": {"dopant": "Ra", "codopant": "Al", "share": 50}, "added_cations_1e14_per_cm2": {"Al": 3.63, "Ra": 3.63}, "method": "Learned potentials made this structure. NEP89 quenched the two films, and PET-MAD relaxed them, and then, with every mass set to 25 u, melted the middle of the stack at 5000 K, held it at 3200 K for 4.5 ps, cooled it to 1400 K in 9 ps and then to 100 K, and relaxed it. r²SCAN at 500 eV (PAW, Γ point, dipole correction) then relaxed it for up to 12 steps, towards 0.12 eV/Å. Atoms tagged 0 stayed where the potentials put them, and those tagged 2 moved as one body. The undoped stacks' and crystalline oxides' values were calculated beforehand in the DFT code, with the same PAW files. A threshold shift is the vacuum step of a blank, which is the same stack with a layer of HfO₂, less this stack's.", "check_against_measurements": "This method missed its check: for six elements, differences between mean shifts were 0.32 V off, where 0.25 was allowed and predicting no change gives 0.44. That supports a large change's direction, and not its size. The other quantities are unchecked. Measured with Al alone, in other stacks: +40 mV for each 10¹⁴/cm² (Suarez-Segovia et al., IEEE Electron Device Letters), and +0.12 V for 0.56 nm of its oxide (Zheng et al., IEEE Transactions on Electron Devices, 2022). No measured shift was compared for Ra.", "limits": "There is no silicon channel, gate metal or fixed charge, and the layer was put at the interface by hand. The potentials have no explicit long-range electrostatics. PET-MAD's energies favour large dipoles more than r²SCAN's do, so it probably exaggerates differences between layers. The slab's free faces can set its gap. The melt's height is fixed by an assumed volume for each oxide, which the added thickness mostly repeats.", "note": "This is one small glass. Its step scatters from glass to glass by 0.6 to 1.2 V, depending on the layer, so only the mean of many is a prediction. A state's shares are as the DFT code divides it among the atoms, and another division would give other shares.", "zero_of_the_shifts": "The blank only adds HfO₂ to HfO₂, which should shift nothing, yet its vacuum step lies 0.26 ± 0.05 V from that of the stack with no layer, for an unknown cause. So the zero of these shifts is unsure by about that much, and those from the blank were mostly more negative than the measured ones.", "threshold_shift_of_all_cells_V": {"mean": -0.494, "standard_error": 0.077, "cells": 127, "mean_from_the_stack_with_no_layer": -0.227}, "r2SCAN": {"vacuum_step_hafnia_less_silica_eV": -1.444, "slab_gap_eV": 3.481, "highest_filled_state_shares": {"O": 0.95, "Si": 0.03, "Hf": 0.0, "Ra": 0.01, "Al": 0.0}, "lowest_empty_state_shares": {"O": 0.4, "Si": 0.0, "Hf": 0.6, "Ra": 0.0, "Al": 0.0}, "threshold_shift_V": -0.174, "largest_force_left_eV_per_angstrom": 0.104, "dopants": {"Al": {"effective_coordination_number": 3.97, "oxygen_bond_angstrom": 1.779, "share_of_its_oxygens_on_Si": 0.5, "share_of_its_oxygens_on_Hf": 0.5}, "Ra": {"effective_coordination_number": 4.68, "oxygen_bond_angstrom": 2.79, "share_of_its_oxygens_on_Si": 0.74, "share_of_its_oxygens_on_Hf": 0.26}}, "Si_O_Si_bridges": 41, "oxygens_on_one_Si": 13, "O_O_bonds": 0}, "structure_from_the_learned_potentials": {"cell_angstrom": [10.5, 10.5, 29.0], "elements": "O O O O Si O Si O O O O O Si O O Si Si Si O Si Si O O O Si O Si O O Si O O O Si O O O O O Si Si O O Si O O O O O Si Si O O O O O O Si Si O Si O O O Si Si O O Si O O Si O O Hf Hf O O O O O O O O O Hf Hf O Hf O Hf Hf Hf Hf O O Hf O Hf O O O O O O O O Hf Hf O Hf Hf Hf O O O Hf O O O O O O Hf O Hf O O O O O O Hf Hf O O O Hf O O O O Hf Hf O O O Ra Al Ra O O Ra O O O Ra Al Al O O Al", "tags": "101100001101111010111001000011101101111100010001011101000000111001010010112112121122211212111222212212111212222211222221211211111212212111122212111111111111111111", "positions_angstrom": [[2.374, 7.02, 10.378], [8.443, 6.073, 7.683], [8.765, 8.444, 13.555], [3.158, 9.709, 13.256], [9.724, 2.888, 8.164], [2.887, 0.908, 7.869], [4.263, 3.494, 6.836], [10.034, 6.24, 5.673], [0.76, 8.92, 10.026], [1.403, 4.39, 11.02], [4.219, 4.968, 6.17], [10.079, 6.571, 9.883], [3.634, 1.804, 9.083], [5.136, 7.243, 10.079], [3.946, 6.303, 14.187], [7.697, 0.242, 5.694], [2.914, 3.948, 11.006], [8.454, 5.959, 6.05], [8.311, 3.284, 11.848], [4.544, 4.858, 13.531], [6.195, 8.106, 10.929], [3.634, 6.554, 8.031], [2.22, 6.694, 5.867], [7.393, 1.132, 10.846], [1.938, 1.7, 6.782], [7.77, 4.581, 5.46], [6.352, 8.117, 5.954], [4.83, 7.526, 5.809], [7.763, 5.239, 10.094], [5.971, 0.537, 10.543], [9.91, 1.28, 12.023], [3.028, 2.708, 6.08], [8.895, 8.914, 8.904], [9.011, 5.57, 9.139], [8.655, 2.882, 6.977], [9.281, 2.028, 9.477], [5.09, 0.446, 11.86], [4.588, 3.869, 14.816], [3.036, 2.346, 10.506], [8.814, 1.928, 11.059], [7.491, 9.409, 8.337], [9.236, 10.458, 5.25], [0.541, 7.594, 7.768], [0.805, 7.353, 10.592], [6.641, 9.567, 5.222], [3.904, 3.24, 8.429], [10.012, 4.357, 8.799], [6.482, 9.503, 9.838], [6.643, 8.289, 7.536], [3.747, 6.462, 9.655], [8.925, 7.39, 12.386], [5.493, 8.526, 12.303], [7.672, 0.173, 7.328], [0.113, 7.501, 12.08], [0.144, 10.117, 7.535], [0.609, 8.67, 5.367], [5.844, 3.1, 6.666], [0.024, 8.908, 8.616], [0.727, 7.261, 6.167], [7.322, 1.73, 5.142], [3.108, 6.736, 15.576], [3.919, 4.97, 10.208], [3.462, 4.106, 12.56], [1.306, 0.767, 5.61], [0.179, 10.134, 5.905], [4.713, 9.841, 13.066], [0.671, 2.4, 7.583], [1.52, 3.509, 15.493], [3.73, 6.478, 6.434], [7.495, 7.1, 5.408], [5.069, 1.073, 9.333], [7.357, 3.101, 6.048], [10.379, 5.305, 20.189], [0.201, 6.942, 18.116], [7.521, 7.066, 23.43], [1.386, 3.517, 19.754], [7.722, 7.682, 11.234], [8.668, 1.817, 23.858], [0.117, 3.622, 18.204], [8.995, 3.568, 22.045], [7.998, 0.039, 17.963], [3.655, 8.049, 16.377], [3.418, 5.313, 23.856], [1.021, 3.564, 21.852], [0.982, 8.816, 23.811], [1.339, 0.033, 19.69], [9.206, 1.748, 18.351], [8.67, 8.815, 23.858], [6.648, 3.516, 19.762], [6.269, 3.569, 21.845], [4.038, 8.908, 18.239], [3.915, 1.746, 18.451], [1.21, 7.039, 19.835], [7.521, 3.566, 23.432], [3.424, 8.82, 23.854], [6.228, 8.818, 23.799], [4.86, 8.819, 22.325], [10.439, 1.836, 20.108], [10.112, 8.817, 22.336], [3.423, 1.817, 23.854], [7.667, 5.336, 20.0], [3.74, 3.566, 22.037], [2.782, 0.056, 18.209], [2.794, 3.51, 18.17], [5.193, 1.78, 20.135], [3.744, 7.067, 22.045], [2.452, 5.441, 19.729], [4.86, 1.818, 22.324], [7.524, 0.065, 23.431], [0.979, 1.818, 23.813], [10.112, 1.818, 22.337], [2.274, 3.565, 23.435], [6.584, 0.043, 19.681], [5.342, 3.601, 18.223], [8.993, 7.07, 22.04], [6.223, 5.317, 23.802], [2.274, 7.066, 23.436], [6.27, 7.065, 21.843], [1.022, 7.069, 21.851], [5.174, 5.284, 20.238], [3.743, 0.069, 22.038], [8.012, 7.022, 18.138], [8.065, 3.59, 18.215], [2.278, 0.066, 23.436], [2.444, 1.79, 19.977], [6.566, 7.089, 19.733], [7.723, 1.742, 19.863], [0.013, 0.048, 18.21], [5.32, 0.026, 18.054], [0.976, 5.321, 23.803], [5.102, 6.998, 18.28], [8.666, 5.319, 23.854], [4.857, 5.316, 22.327], [4.086, 5.167, 18.532], [6.228, 1.819, 23.798], [5.148, 8.863, 20.104], [10.43, 8.78, 20.127], [9.112, 5.301, 18.536], [7.702, 8.827, 19.846], [8.996, 0.066, 22.045], [1.022, 0.066, 21.856], [6.271, 0.066, 21.845], [9.194, 8.886, 18.318], [10.108, 5.32, 22.33], [9.781, 5.269, 16.333], [9.533, 8.359, 16.333], [3.956, 2.024, 16.462], [6.91, 7.972, 15.268], [3.201, 3.568, 16.025], [0.593, 9.996, 13.673], [9.476, 2.215, 16.343], [2.483, 8.519, 19.513], [0.241, 3.96, 13.064], [1.499, 6.898, 15.333], [5.979, 5.043, 12.762], [8.657, 5.83, 12.741], [6.335, 1.882, 15.494], [7.492, 4.838, 11.79], [0.042, 3.612, 16.412], [5.663, 10.114, 14.355], [3.353, 5.416, 16.564], [0.042, 6.902, 16.315]]}, "structure_after_r2SCAN": {"cell_angstrom": [10.5, 10.5, 29.0], "elements": "O O O O Si O Si O O O O O Si O O Si Si Si O Si Si O O O Si O Si O O Si O O O Si O O O O O Si Si O O Si O O O O O Si Si O O O O O O Si Si O Si O O O Si Si O O Si O O Si O O Hf Hf O O O O O O O O O Hf Hf O Hf O Hf Hf Hf Hf O O Hf O Hf O O O O O O O O Hf Hf O Hf Hf Hf O O O Hf O O O O O O Hf O Hf O O O O O O Hf Hf O O O Hf O O O O Hf Hf O O O Ra Al Ra O O Ra O O O Ra Al Al O O Al", "tags": "101100001101111010111001000011101101111100010001011101000000111001010010112112121122211212111222212212111212222211222221211211111212212111122212111111111111111111", "positions_angstrom": [[2.416, 7.034, 10.362], [8.443, 6.073, 7.683], [8.726, 8.452, 13.478], [3.211, 9.426, 13.175], [9.724, 2.888, 8.164], [2.887, 0.908, 7.869], [4.263, 3.494, 6.836], [10.034, 6.24, 5.673], [0.763, 8.893, 10.022], [1.409, 4.468, 10.928], [4.219, 4.968, 6.17], [10.093, 6.578, 9.842], [3.622, 1.788, 9.073], [5.213, 7.186, 9.949], [4.335, 5.656, 14.143], [7.697, 0.242, 5.694], [2.876, 3.916, 10.914], [8.454, 5.959, 6.05], [8.574, 3.261, 11.764], [4.722, 4.244, 13.352], [6.267, 8.005, 10.84], [3.634, 6.554, 8.031], [2.22, 6.694, 5.867], [7.359, 1.215, 10.827], [1.938, 1.7, 6.782], [7.77, 4.581, 5.46], [6.352, 8.117, 5.954], [4.83, 7.526, 5.809], [7.777, 5.214, 10.058], [5.984, 0.488, 10.589], [9.893, 1.085, 11.981], [3.028, 2.708, 6.08], [8.896, 8.907, 8.877], [9.026, 5.574, 9.126], [8.655, 2.882, 6.977], [9.317, 1.958, 9.432], [5.218, 0.243, 11.954], [4.811, 3.076, 14.471], [2.914, 2.311, 10.426], [8.885, 1.843, 11.019], [7.491, 9.409, 8.337], [9.236, 10.458, 5.25], [0.541, 7.594, 7.768], [0.831, 7.319, 10.582], [6.641, 9.567, 5.222], [3.904, 3.24, 8.429], [10.012, 4.357, 8.799], [6.513, 9.489, 9.829], [6.643, 8.289, 7.536], [3.775, 6.444, 9.644], [8.943, 7.379, 12.343], [5.521, 8.261, 12.218], [7.672, 0.173, 7.328], [0.128, 7.416, 12.068], [0.144, 10.117, 7.535], [0.609, 8.67, 5.367], [5.844, 3.1, 6.666], [0.024, 8.908, 8.616], [0.727, 7.261, 6.167], [7.322, 1.73, 5.142], [3.352, 5.827, 15.444], [3.938, 4.951, 10.209], [3.438, 3.826, 12.457], [1.306, 0.767, 5.61], [0.179, 10.134, 5.905], [4.767, 9.526, 13.048], [0.671, 2.4, 7.583], [1.853, 2.479, 15.17], [3.73, 6.478, 6.434], [7.495, 7.1, 5.408], [5.021, 1.035, 9.425], [7.357, 3.101, 6.048], [10.831, 4.233, 19.888], [0.609, 5.876, 17.82], [7.998, 5.986, 23.122], [1.825, 2.468, 19.432], [7.813, 7.664, 11.115], [9.146, 0.737, 23.549], [0.53, 2.545, 17.894], [9.472, 2.488, 21.736], [8.404, -1.014, 17.685], [3.822, 7.115, 16.288], [3.896, 4.233, 23.547], [1.498, 2.484, 21.544], [1.459, 7.736, 23.502], [1.765, -1.002, 19.386], [9.623, 0.663, 18.044], [9.147, 7.735, 23.55], [7.068, 2.442, 19.441], [6.746, 2.489, 21.537], [4.426, 7.882, 18.056], [4.345, 0.696, 18.07], [1.635, 5.989, 19.526], [7.998, 2.486, 23.123], [3.902, 7.74, 23.546], [6.705, 7.738, 23.491], [5.338, 7.739, 22.016], [10.881, 0.768, 19.801], [10.589, 7.737, 22.027], [3.901, 0.737, 23.545], [8.108, 4.239, 19.725], [4.217, 2.486, 21.728], [3.182, -0.979, 17.905], [3.204, 2.477, 17.866], [5.635, 0.732, 19.811], [4.222, 5.987, 21.736], [2.895, 4.404, 19.44], [5.337, 0.738, 22.016], [8.001, -1.015, 23.123], [1.457, 0.738, 23.504], [10.589, 0.738, 22.028], [2.751, 2.485, 23.126], [7.02, -1.011, 19.373], [5.776, 2.578, 17.888], [9.47, 5.99, 21.731], [6.701, 4.237, 23.494], [2.751, 5.986, 23.127], [6.748, 5.985, 21.535], [1.5, 5.989, 21.542], [5.617, 4.215, 19.926], [4.221, -1.011, 21.729], [8.43, 5.925, 17.891], [8.478, 2.511, 17.899], [2.756, -1.014, 23.128], [2.888, 0.75, 19.651], [6.999, 6.006, 19.42], [8.171, 0.681, 19.574], [0.427, -1.025, 17.915], [5.723, -1.046, 17.785], [1.453, 4.241, 23.495], [5.514, 5.961, 17.975], [9.143, 4.239, 23.546], [5.335, 4.236, 22.018], [4.508, 4.126, 18.223], [6.705, 0.739, 23.49], [5.594, 7.782, 19.846], [10.845, 7.7, 19.835], [9.524, 4.222, 18.259], [8.117, 7.761, 19.547], [9.474, -1.014, 21.737], [1.5, -1.014, 21.547], [6.749, -1.014, 21.537], [9.591, 7.821, 18.022], [10.585, 4.24, 22.022], [10.135, 4.203, 16.04], [9.832, 7.303, 16.073], [4.366, 1.1, 16.127], [6.912, 7.389, 15.007], [3.527, 2.591, 15.696], [0.685, 9.896, 13.711], [9.887, 1.129, 16.019], [2.889, 7.516, 19.327], [0.377, 3.858, 13.059], [1.775, 5.868, 15.067], [6.091, 4.491, 12.552], [8.568, 5.839, 12.757], [6.819, 1.304, 15.049], [7.617, 4.707, 11.72], [0.415, 2.55, 16.12], [5.711, 9.634, 14.344], [3.617, 4.459, 16.348], [0.332, 5.878, 16.052]]}, "run_times": ["melt and quench of 2 cells with the learned potential PET-MAD, 64 runs (162 atoms): 1,942 to 4,843 s each on 4 vCPUs (AMD EPYC, Intel Xeon).", "r²SCAN relaxation, 128 runs (162 atoms): 213 to 3,487 s each on 16 vCPUs (AMD EPYC, Intel Xeon).", "HSE06 single point, 4 runs (162 atoms): 489 to 642 s each on 16 vCPUs (AMD EPYC)."]}